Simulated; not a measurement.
{"material": "ZrO2 with Al on 6.25% of the cation sites and compensating vacancies on 1.56% of the O sites, with the dopants in quasi-random arrangement 2, stress-free", "wanted": "its permittivity, stiffness and piezoelectric constants", "series": ["ZrO2 with 2 Al on cation sites and 1 anion vacancy, in a cell of 32 formula units, stress-free: the dopants' arrangement changes", "ZrO2 with 2 X on cation sites and 1 anion vacancy, in a cell of 32 formula units, with the dopants in quasi-random arrangement 2, stress-free: the element X changes", "ZrO2 with 2n Al on cation sites and n anion vacancies, in a cell of 32 formula units, with the dopants in quasi-random arrangement 2, stress-free: the number n changes"], "method": "Plane-wave PAW DFT in our DFT code, at 0 K, in a neutral periodic cell of 32 formula units, Zr30Al2O63, with a smooth cutoff centred at 570 eV (510 in HSE06). Structures were searched with the learned potential PET-MAD, and relaxed on the forces of r²SCAN+rVV10. The cations are in one fixed quasi-random arrangement. Vacancies and guest anions are on the lowest sites that a search of each stress-free phase found. The search for the tetragonal phase leans against forms in which Hf and Zr lose their eighth bond, so such a form can lie lower. The cell's edges are relaxed and its angles held, but for the monoclinic one. Values in r²SCAN, PBEsol, LDA and HSE06 are each relaxed again in that functional, on its own lattice. Gaps are between the last filled and the first empty level on four k-points that include Γ, after a search for lower electronic states. Optical permittivities and Born charges are by perturbation theory, on k-points that our DFT code refines. The ions' harmonic response, the stiffness and the Berry phases are by finite differences on the k-point (¼, ¼, ¼), and in HSE06 on those four points.", "definitions": "Permittivities are relative and at fixed strain, stiffnesses are at fixed field, and piezoelectric constants are the proper ones. All are those of one domain, with no part from moving walls, hopping defects or a change of phase. Axes 1, 2 and 3 are x, y and z, which lie along or near each cell's a, b and c. In the polar phase a is the long axis, and c points along the polarisation as counted from the fluorite structure. The tetragonal phase has a cell like the fluorite's, and its fourfold axis is that of its largest shift, which is usually a. d33f is along c, with the plane across it clamped. A mean is a third of the trace. The effective polar frequency is that at which one vibration with all the Born charges' strength would give the ions' part of the permittivity. The shifts are means along axis 3, for a field or a strain along it, and linearity is tested only there. Coordinations are Hoppe's effective ones.", "known_errors": ["Mean errors of r²SCAN+rVV10 against measurements at room temperature, with marks that were set beforehand: monoclinic and polar fluorites' static permittivity, 17% on 4 values (mark 25%); bulk yttria-stabilised zirconia's static permittivity, 21% on 4 values (mark 20%) and 44% on 1 change with doping, which misses; doped tetragonal and cubic films' static permittivity, 41% on 6 values (mark 25%), which misses; yttria-stabilised zirconia's optical permittivity, 9% on 1 value (mark 10%).", "For HfO2 and its alloys alone, the sizes were off by these amounts: static permittivity −31 to +145% (8 values).", "For ZrO2 and its alloys alone, the sizes were off by these amounts: static permittivity −11 to +27% (6 values); optical permittivity +9% (1 value).", "Laboratories differ by up to about half on these permittivities. Stiffnesses, piezoelectric constants, strained films and uncompensated vacancies weren't checked against measurements.", "Against denser k-meshes, in one or two doped cells, the semilocal permittivities, stiffnesses and e33 moved by 0.2% at most, and the shears' e by under 2%, but the one k-point splits tetragonal HfO2's two equal principal values by up to 6%.", "In 16 polar cells VASP, along our DFT code's patterns of shifts, differed on average by 2.9% in the ions' part of ε33, 3.7% in e33 and 0.6% in C33.", "In 3 doped hafnias, the standard deviation between two or three quasi-random arrangements was 0 to 2% in the monoclinic phase's mean static permittivity, 1 to 5% in the polar one's, 18 to 39% in the tetragonal one's and 7 to 43% in e33.", "In 5 doped zirconias, the standard deviation between two or three quasi-random arrangements was 0 to 1% in the monoclinic phase's mean static permittivity, 1 to 10% in the polar one's, 2 to 7% in the tetragonal one's and 3 to 32% in e33."], "doubts": ["Some of these results are doubtful; see the notes after them."], "phases": {"polar orthorhombic (Pca2₁)": {"mean_static_permittivity": {"r²SCAN+rVV10": 26.0, "r²SCAN": 27.2, "PBEsol": 27.3, "LDA": 25.5, "HSE06": 26.2}, "static_permittivity_11_22_33": {"r²SCAN+rVV10": [20.4, 26.7, 30.9], "r²SCAN": [20.8, 28.1, 32.6], "PBEsol": [21.7, 28.5, 31.8], "LDA": [20.5, 26.3, 29.6], "HSE06": [20.2, 27.1, 31.4]}, "mean_optical_permittivity": {"r²SCAN+rVV10": 4.91, "r²SCAN": 4.88, "PBEsol": 5.35, "LDA": 5.34, "HSE06": 4.55}, "e33_C_per_m2": {"r²SCAN+rVV10": -2.23, "r²SCAN": -2.06, "PBEsol": -2.13, "LDA": -2.36, "HSE06": -2.0}, "e31_C_per_m2": {"r²SCAN+rVV10": -2.15, "r²SCAN": -2.37, "PBEsol": -2.03, "LDA": -1.52, "HSE06": -2.49}, "e32_C_per_m2": {"r²SCAN+rVV10": -2.33, "r²SCAN": -2.29, "PBEsol": -2.24, "LDA": -2.15, "HSE06": -2.18}, "e15_C_per_m2": {"r²SCAN+rVV10": -0.24, "r²SCAN": -0.31, "PBEsol": -0.24, "LDA": -0.11, "HSE06": -0.35}, "e24_C_per_m2": {"r²SCAN+rVV10": 0.67, "r²SCAN": 0.65, "PBEsol": 0.72, "LDA": 0.76, "HSE06": 0.54}, "d33_pm_per_V": {"r²SCAN+rVV10": -4.0, "r²SCAN": -3.3, "PBEsol": -3.9, "LDA": -5.0, "HSE06": -3.2}, "d31_pm_per_V": {"r²SCAN+rVV10": -4.7, "r²SCAN": -6.4, "PBEsol": -4.4, "LDA": -1.6, "HSE06": -7.5}, "d32_pm_per_V": {"r²SCAN+rVV10": -3.8, "r²SCAN": -3.5, "PBEsol": -3.8, "LDA": -3.7, "HSE06": -2.9}, "d15_pm_per_V": {"r²SCAN+rVV10": -3.5, "r²SCAN": -5.4, "PBEsol": -3.7, "LDA": -1.4, "HSE06": -6.6}, "d24_pm_per_V": {"r²SCAN+rVV10": 8.2, "r²SCAN": 8.1, "PBEsol": 9.5, "LDA": 9.4, "HSE06": 6.6}, "d33f_pm_per_V": {"r²SCAN+rVV10": -6.31, "r²SCAN": -5.81, "PBEsol": -6.26, "LDA": -6.73, "HSE06": -5.49}, "C11_C22_C33_GPa": {"r²SCAN+rVV10": [304, 360, 354], "r²SCAN": [281, 359, 358], "PBEsol": [294, 346, 342], "LDA": [334, 366, 351], "HSE06": [273, 372, 368]}, "C23_C13_C12_GPa": {"r²SCAN+rVV10": [113, 83, 113], "r²SCAN": [115, 75, 105], "PBEsol": [111, 84, 112], "LDA": [117, 101, 133], "HSE06": [117, 68, 102]}, "C44_C55_C66_GPa": {"r²SCAN+rVV10": [82, 67, 105], "r²SCAN": [80, 58, 97], "PBEsol": [77, 63, 100], "LDA": [81, 73, 111], "HSE06": [82, 54, 97]}, "Hill_bulk_and_shear_moduli_GPa": {"r²SCAN+rVV10": [181, 95], "r²SCAN": [174, 90], "PBEsol": [176, 90], "LDA": [194, 97], "HSE06": [173, 90]}, "gap_eV": {"r²SCAN+rVV10": 4.2, "r²SCAN": 4.26, "PBEsol": 3.71, "LDA": 3.68, "HSE06": 5.44}, "lattice_constants_A": {"r²SCAN+rVV10": [5.278, 5.047, 5.072], "r²SCAN": [5.3, 5.058, 5.087], "PBEsol": [5.264, 5.038, 5.061], "LDA": [5.213, 5.003, 5.021], "HSE06": [5.286, 5.043, 5.074]}, "what_explains_them_in_r²SCAN+rVV10": {"volume_per_cation_site_A3": 33.78, "density_g_per_cm3": 5.836, "by_element": {"Al": {"coordination": 4.8, "bond_A": 1.878, "bader_charge_e": 2.58, "mean_born_charge_e": 3.3, "shift_against_O_pm_per_MV_per_cm": 0.26, "shift_against_O_pm_per_percent_of_strain": -0.55}, "Zr": {"coordination": 6.5, "bond_A": 2.138, "bader_charge_e": 2.69, "mean_born_charge_e": 5.32, "shift_against_O_pm_per_MV_per_cm": 1.15, "shift_against_O_pm_per_percent_of_strain": -1.55}, "O": {"coordination": 3.3, "bond_A": 2.117, "bader_charge_e": -1.36, "mean_born_charge_e": -2.64}}, "largest_shear_stress_that_the_held_shape_leaves_GPa": 1.0, "anions'_mean_polar_shift_A": 0.242, "vacancies'_and_guest_anions'_sites": [{"what": "anion vacancy", "bonded_sites": ["Al", "Al", "Zr", "Zr"], "nearest_dopant_A": 2.1}], "effective_polar_frequency_per_cm": 294, "ions'_part_of_the_permittivity_33": {"linear": 26.1, "between fields of ±1 MV/cm": 26.1}, "with_the_ions_clamped": {"e33_C_per_m2": 0.6, "C33_GPa": 427}, "ions'_part_of_e33_C_per_m2": {"linear": -2.82, "between strains of ±0.5%": -2.82}}}, "tetragonal (P4₂/nmc)": {"mean_static_permittivity": {"r²SCAN": 35.4, "PBEsol": 34.6, "LDA": 32.8, "HSE06": 32.9}, "static_permittivity's_principal_values": {"r²SCAN": [19.8, 37.5, 49.1], "PBEsol": [20.1, 38.0, 45.8], "LDA": [19.8, 35.2, 43.5], "HSE06": [19.7, 34.9, 44.2]}, "mean_optical_permittivity": {"r²SCAN+rVV10": 4.91, "r²SCAN": 4.87, "PBEsol": 5.34, "LDA": 5.34, "HSE06": 4.54}, "gap_eV": {"r²SCAN+rVV10": 4.6, "r²SCAN": 4.58, "PBEsol": 3.98, "LDA": 3.95, "HSE06": 5.76}, "lattice_constants_A": {"r²SCAN+rVV10": [5.221, 5.081, 5.082], "r²SCAN": [5.243, 5.092, 5.106], "PBEsol": [5.197, 5.071, 5.085], "LDA": [5.134, 5.032, 5.044], "HSE06": [5.226, 5.078, 5.092]}, "share_of_Hf_and_Zr_with_eight_bonds_of_those_that_vacancies_allow": {"r²SCAN+rVV10": 0.95, "r²SCAN": 0.5, "PBEsol": 0.5, "LDA": 0.61, "HSE06": 0.5}, "no_value": {"r²SCAN+rVV10": "It has a vibration that is unstable or too flat to judge, so nothing is given in which the ions move."}, "what_explains_them_in_r²SCAN+rVV10": {"volume_per_cation_site_A3": 33.7, "density_g_per_cm3": 5.849, "by_element": {"Al": {"coordination": 4.5, "bond_A": 1.823, "bader_charge_e": 2.58, "mean_born_charge_e": 3.08}, "Zr": {"coordination": 6.4, "bond_A": 2.141, "bader_charge_e": 2.69, "mean_born_charge_e": 5.37}, "O": {"coordination": 3.1, "bond_A": 2.109, "bader_charge_e": -1.36, "mean_born_charge_e": -2.65}}, "largest_shear_stress_that_the_held_shape_leaves_GPa": 0.3, "anions'_mean_tetragonal_shift_along_a_b_c_A": [0.3, 0.01, 0.0], "vacancies'_and_guest_anions'_sites": [{"what": "anion vacancy", "bonded_sites": ["Al", "Al", "Zr", "Zr"], "nearest_dopant_A": 2.1}]}}, "monoclinic (P2₁/c)": {"mean_static_permittivity": {"r²SCAN+rVV10": 19.4, "r²SCAN": 19.5, "PBEsol": 20.5, "LDA": 19.4, "HSE06": 18.8}, "static_permittivity's_principal_values": {"r²SCAN+rVV10": [16.1, 20.3, 21.8], "r²SCAN": [16.3, 20.3, 22.0], "PBEsol": [16.9, 21.6, 23.1], "LDA": [16.0, 20.5, 21.8], "HSE06": [15.9, 19.3, 21.0]}, "mean_optical_permittivity": {"r²SCAN+rVV10": 4.77, "r²SCAN": 4.73, "PBEsol": 5.17, "LDA": 5.17, "HSE06": 4.41}, "Hill_bulk_and_shear_moduli_GPa": {"r²SCAN+rVV10": [161, 85]}, "gap_eV": {"r²SCAN+rVV10": 4.12, "r²SCAN": 4.13, "PBEsol": 3.59, "LDA": 3.59, "HSE06": 5.28}, "lattice_constants_A": {"r²SCAN+rVV10": [5.278, 5.103, 5.214], "r²SCAN": [5.315, 5.126, 5.209], "PBEsol": [5.275, 5.098, 5.2], "LDA": [5.22, 5.056, 5.17], "HSE06": [5.308, 5.122, 5.184]}, "what_explains_them_in_r²SCAN+rVV10": {"angles_deg": [90.0, 90.0, 98.6], "volume_per_cation_site_A3": 34.71, "density_g_per_cm3": 5.679, "by_element": {"Al": {"coordination": 4.5, "bond_A": 1.862, "bader_charge_e": 2.59, "mean_born_charge_e": 3.4, "shift_against_O_pm_per_MV_per_cm": 0.76}, "Zr": {"coordination": 6.6, "bond_A": 2.137, "bader_charge_e": 2.68, "mean_born_charge_e": 5.24, "shift_against_O_pm_per_MV_per_cm": 0.57}, "O": {"coordination": 3.3, "bond_A": 2.117, "bader_charge_e": -1.36, "mean_born_charge_e": -2.6}}, "largest_shear_stress_that_the_held_shape_leaves_GPa": 1.3, "vacancies'_and_guest_anions'_sites": [{"what": "anion vacancy", "bonded_sites": ["Al", "Zr", "Zr"], "nearest_dopant_A": 2.1}], "effective_polar_frequency_per_cm": 348, "ions'_part_of_the_permittivity_33": {"linear": 15.3, "between fields of ±1 MV/cm": 15.3}}}}, "changes": {"from": "ZrO2 with Al on 6.25% of the cation sites and compensating vacancies on 1.56% of the O sites, stress-free", "the polar phase's mean static permittivity": {"r²SCAN+rVV10": -3.5, "r²SCAN": -2.5, "PBEsol": -3.9, "LDA": -5.5, "HSE06": -1.9, "methods_agree_on_the_sign": "yes"}, "the polar phase's e33, in C/m²": {"r²SCAN+rVV10": -0.82, "r²SCAN": -0.99, "PBEsol": -0.64, "LDA": -0.32, "HSE06": -1.06, "methods_agree_on_the_sign": "yes"}, "the polar phase's d33 with its plane clamped, in pm/V": {"r²SCAN+rVV10": -2.12, "r²SCAN": -2.84, "PBEsol": -1.11, "LDA": 1.48, "HSE06": -2.99, "methods_agree_on_the_sign": "no"}, "the tetragonal phase's mean static permittivity": {"r²SCAN": -11.7, "PBEsol": -9.7, "LDA": -3.6, "HSE06": -12.5, "methods_agree_on_the_sign": "yes"}, "the monoclinic phase's mean static permittivity": {"r²SCAN+rVV10": 0.4, "r²SCAN": 0.2, "PBEsol": 0.6, "LDA": 0.5, "HSE06": 0.2, "methods_agree_on_the_sign": "too close to tell"}}, "r²SCAN+rVV10_structure_of_the_polar_phase": {"cell_A": [[10.557, 0.0, 0.0], [0.0, 10.094, 0.0], [0.0, 0.0, 10.143]], "fractional_positions": {"Al": "0.9399 0.0200 0.0083; 0.0213 0.7303 0.7192", "Zr": "0.9851 0.9820 0.5158; 0.0212 0.7626 0.2486; 0.9850 0.4997 0.9943; 0.9857 0.4876 0.4941; 0.0125 0.2569 0.7521; 0.0109 0.2466 0.2428; 0.7663 0.9908 0.7585; 0.7711 0.9889 0.2600; 0.7365 0.7625 0.9994; 0.7371 0.7569 0.5074; 0.7669 0.5001 0.7470; 0.7691 0.4947 0.2507; 0.7354 0.2661 0.9990; 0.7381 0.2560 0.5016; 0.4845 0.9964 0.0013; 0.4924 0.9926 0.4964; 0.5110 0.7601 0.7506; 0.5185 0.7558 0.2511; 0.4846 0.4899 0.0052; 0.4873 0.4900 0.5005; 0.5169 0.2631 0.7512; 0.5175 0.2571 0.2515; 0.2709 0.0052 0.7364; 0.2667 0.9886 0.2487; 0.2423 0.7476 0.0015; 0.2376 0.7576 0.5030; 0.2612 0.4957 0.7524; 0.2631 0.4868 0.2528; 0.2310 0.2523 0.0017; 0.2318 0.2595 0.4974", "O": "0.8612 0.8854 0.9020; 0.8906 0.8417 0.6455; 0.8696 0.8525 0.3865; 0.9040 0.8829 0.1360; 0.9313 0.6061 0.8124; 0.8175 0.5849 0.5647; 0.9369 0.5918 0.3178; 0.8216 0.6007 0.0732; 0.8620 0.3675 0.8708; 0.8877 0.3525 0.6213; 0.8639 0.3557 0.3708; 0.8881 0.3636 0.1195; 0.9298 0.1027 0.8430; 0.8231 0.0870 0.5835; 0.9323 0.0927 0.3415; 0.8134 0.1075 0.0898; 0.6067 0.8930 0.8756; 0.6378 0.8942 0.6276; 0.6200 0.8901 0.3773; 0.6437 0.8943 0.1270; 0.6810 0.6645 0.8216; 0.5682 0.6565 0.5784; 0.6848 0.6579 0.3263; 0.5691 0.6568 0.0741; 0.6124 0.4002 0.8740; 0.6375 0.3928 0.6248; 0.6169 0.3916 0.3762; 0.6371 0.3957 0.1258; 0.6823 0.1605 0.8253; 0.5698 0.1595 0.5739; 0.6819 0.1548 0.3288; 0.5670 0.1634 0.0705; 0.3457 0.8703 0.8728; 0.3885 0.8606 0.6216; 0.3680 0.8535 0.3738; 0.3963 0.8554 0.1215; 0.4200 0.6032 0.8347; 0.3203 0.5942 0.5779; 0.4347 0.5881 0.3235; 0.3189 0.5879 0.0792; 0.3607 0.3600 0.8772; 0.3841 0.3596 0.6279; 0.3657 0.3549 0.3777; 0.3859 0.3553 0.1280; 0.4334 0.0968 0.8204; 0.3229 0.0925 0.5634; 0.4370 0.0877 0.3181; 0.3192 0.0923 0.0745; 0.1300 0.8803 0.6544; 0.1188 0.8947 0.3844; 0.1543 0.8777 0.1238; 0.1665 0.6723 0.8203; 0.0683 0.6548 0.5663; 0.1868 0.6559 0.3274; 0.0726 0.6541 0.0765; 0.1126 0.3944 0.8716; 0.1354 0.3938 0.6223; 0.1134 0.3867 0.3713; 0.1355 0.3859 0.1223; 0.1796 0.1537 0.8268; 0.0763 0.1479 0.5835; 0.1837 0.1569 0.3200; 0.0606 0.1382 0.0735"}}, "notes_on_the_results": {"doubts": ["In r²SCAN, PBEsol, LDA and HSE06 the tetragonal cell has distorted with the cell's own period, and only 50 to 61% of the Hf and Zr that could have eight bonds keep them. That can halve its permittivity. The other methods are in a less distorted form."]}, "run_times": ["one phase's search with PET-MAD, and its r²SCAN+rVV10 relaxations in our DFT code, 3 runs (95 atoms): 680 to 868 s each on 4 vCPUs (AMD EPYC).", "one phase's search with PET-MAD, and its r²SCAN+rVV10 relaxations in our DFT code, 3 runs (95 atoms): 1,268 to 1,438 s each on 8 vCPUs (Intel Xeon).", "r²SCAN+rVV10 relaxations and responses to fields and strains, for 3 phases, in our DFT code (95 atoms): 4,145 s on 8 vCPUs (AMD EPYC).", "the phases relaxed again in r²SCAN, in our DFT code, with steps from PET-MAD (95 atoms): 294 s on 4 vCPUs (AMD EPYC).", "r²SCAN relaxations and responses to fields and strains, for 3 phases, in our DFT code (95 atoms): 2,363 s on 8 vCPUs (AMD EPYC).", "the phases relaxed again in PBEsol, in our DFT code, with steps from PET-MAD (95 atoms): 176 s on 4 vCPUs (AMD EPYC).", "PBEsol relaxations and responses to fields and strains, for 3 phases, in our DFT code (95 atoms): 1,365 s on 8 vCPUs (AMD EPYC).", "the phases relaxed again in LDA, in our DFT code, with steps from PET-MAD (95 atoms): 201 s on 4 vCPUs (AMD EPYC).", "LDA relaxations and responses to fields and strains, for 3 phases, in our DFT code (95 atoms): 1,172 s on 8 vCPUs (AMD EPYC).", "HSE06 relaxations and responses to fields and strains, for 3 phases, in our DFT code (95 atoms): 347 s on one H100."]}